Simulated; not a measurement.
{"formula": "GaAl3P4", "space_group": "P-43m", "property": "barrier to an ion's migration", "of": {"ion": "Al", "charge": 3, "mechanism": "interstitial", "path": "the easiest"}, "method": {"name": "r²SCAN in a supercell, on paths from nudged elastic bands in the learned potential PET-MAD", "program": "The DFT code, with UPET 0.3.1 and ASE 3.30 for the paths", "known_error": "For insulators' own interstitials we have compared only four barriers with measurements, and plain r²SCAN was 0.2 to 0.4 eV too low for F in three fluorites, and 0.06 for Ag in AgBr; the highest of those barriers is about 1.0 eV."}, "notes": ["The barrier is the least energy, above the lowest form of one isolated interstitial, at which the hops that were found join into an endless path. The energy to make the interstitial, its binding to other defects, and zero-point motion are left out.", "The supercell has 64 atoms and repeats every 10.9 Å, with the crystal's lattice held. The interstitial is made by adding Al³⁺, against a uniform background charge, so no polaron goes with it. A real interstitial may take a lower charge than that.", "The potential's own values, the hops' lengths and the size corrections come from structures that the learned potential PET-MAD relaxed and DFT didn't. The potential was trained on r²SCAN, and has no notion of charge.", "Each energy has its own size correction, for the strain between the defect and its periodic copies, which the potential finds in a cell of 256 atoms.", "The search follows a limited number of forms and hops, and can miss a lower path.", "Fixed settings of the search for hops, unless a run says otherwise: BFGS relaxes the defect's forms to 0.015 eV/Å or for 150 steps, whichever comes first. A band starts with 5 to 9 images between its ends, and has springs of 1 eV/Å² and the improved tangent. FIRE moves it to 0.3 eV/Å or for 25 steps, and then, with its top image climbing and looser limits for the others, to 0.04 eV/Å or for 80 steps. A band that passes a resting place is split there. A top image that hasn't settled is then moved on its own, by BFGS. A hop is given up if its ends relax to other places, if over 0.12 eV/Å is left on its top image, or if an atom jumps over 2.2 Å between images. In a larger cell BFGS relaxes each form and saddle to 0.01 eV/Å or for 110 steps, with a saddle kept from moving along its band. Any band still running 120 minutes into the search is stopped, and so is any relaxation at 180 minutes.", "Fixed settings of DFT's correction of a hop: it takes up to 10 quasi-Newton steps, which start from the potential's force constants and move no atom over 0.2 Å. They end once the next is predicted to change the energy by under 0.02 eV, or 0.06 after the last that is allowed, and that change is added. A saddle whose first forces reach 0.15 eV/Å (rms) is also tested by a step off it, if any step is left.", "The remaining notes are on the crystal's structure and ground state.", "The gap in r²SCAN is typically 20 to 30% too narrow, by our tests."], "structure": {"cell": {"a": 5.474}, "sites": [["Ga", "1a", 0, 0, 0], ["Al", "3c", 0, 0.5, 0.5], ["P", "4e", 0.2502, 0.2502, 0.2502]], "relaxed_in": "r²SCAN", "starting_structure": "an ordered model of a disordered alloy, made by putting other elements into a structure from the Materials Project or the Crystallography Open Database and relaxing it with the learned potential PET-OMat"}, "values": {"barrier_eV": 1.37, "path_crosses_the_crystal": "in all three directions", "hops_calculated_in_DFT": [{"between": "form B and form C", "length_Å": 2.33, "direction": "along ⟨111⟩", "saddle_above_the_lowest_form_eV": 1.37}], "neighbours_of_the_moving_ion": {"at_the_limiting_saddle": "3 P at 2.30 to 2.34 Å and 1 Ga at 2.58 Å", "nearest_other_atom_there": "Al at 2.59 Å", "nearest_P_there_had_they_not_moved": "2.29 to 2.35 Å"}, "size_correction_in_the_barrier_eV": 0.01, "by_the_learned_potential_alone": {"barrier_eV": 1.33, "energies_along_the_limiting_hop_without_size_correction_eV": [0.19, 0.45, 1.06, 1.32, 1.15, 0.81, 0.7], "limiting_hop_bows_by_Å": 0.0}}, "ground_state": {"method": "r²SCAN", "program": "dft", "energy_above_hull_meV_per_atom": 3, "magnetic_order": "none"}, "notes_on_the_results": {"notes": ["As the potential relaxes it, without DFT, the interstitial can rest in several forms. Form A is at (0.50, 0.50, 0.50), with 4 P at 2.37 Å and 6 Al at 2.86 Å. Form B, which is 0.15 eV higher, is at (0.00, 0.00, 0.50), with 4 P at 2.36 Å and 2 Ga at 2.91 Å. Form C, which is 0.79 eV higher, is at (0.24, 0.24, 0.76), with 1 Ga at 2.55 Å and 6 P at 2.66 to 2.77 Å.", "On the potential's interstitial and saddle, r²SCAN found forces of 0.19 eV/Å (rms). Relaxing them in r²SCAN moved atoms by up to 0.20 Å. That took 1 step for the interstitial and 1 step for the saddle.", "In the supercell the potential has 1.32 eV for the saddle that limits its own easiest path, and on the same structures, with no atom moved, a second potential, PET-OMat, has 1.33 eV."]}, "run_times": {"this_property": ["The learned potential PET-MAD, relaxations and nudged elastic bands for an interstitial's hops (65 atoms, at least 2 paths, minima and saddles relaxed again with 257 atoms): 90 s on 16 vCPUs (AMD EPYC).", "The learned potential PET-MAD, finite-difference Hessian to precondition DFT's steps, 2 runs (65 atoms): 40 to 41 s each on 4 vCPUs (Intel Xeon).", "r²SCAN single point, 5 runs (65 atoms, 1 k-point, charged cell): 14 to 17 s each on 4 vCPUs (AMD EPYC), summing to 77 s.", "Together these used 35 vCPU-minutes."]}}